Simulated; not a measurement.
{"formula": "K2AgPdF6", "space_group": "Fm-3m", "property": "plasma frequency and Fermi velocity", "method": {"name": "r²SCAN", "program": "The DFT code and BoltzTraP2 26.3.1", "known_error": "In our tests on 28 metals, its plasma frequencies missed the measured ones by 13% in the median and were mostly too high, most of all in the magnets Fe and FeSn, at 1.7 and 2.6 times the measured."}, "notes": ["BoltzTraP2 interpolated the bands from 120 irreducible k-points. The sums over the Fermi surface are at 300 K, without spin–orbit coupling. The plasma frequency is Drude's, unscreened. All electrons are taken to have one mean free path λ, which isn't calculated. Correlations that make electrons heavier are left out.", "These are the figures of the magnetic order that is given, and can change much with that order.", "The remaining notes are on the crystal's structure and ground state.", "Without a U, r²SCAN can turn an insulating oxide or halide with moments into a metal.", "r²SCAN can give a metal moments that are too large, or that the real one lacks, and can choose the wrong order."], "caution": "The crystal's structure or ground state is in some doubt; see the notes after the results.", "values": {"plasma_frequency_eV": 2.01, "rms_fermi_velocity_1e5_m_per_s": 4.45, "resistivity_times_mean_free_path_1e-16_ohm_m2": 57.6, "spin_polarisation_of_current_percent": 100}, "structure": {"cell": {"a": 8.601}, "sites": [["K", "8c", 0.25, 0.25, 0.25], ["Ag", "4a", 0, 0, 0], ["Pd", "4b", 0.5, 0.5, 0.5], ["F", "24e", 0.2605, 0, 0]], "relaxed_in": "r²SCAN", "starting_structure": "a calculated one from the Materials Project"}, "ground_state": {"method": "r²SCAN", "program": "dft", "energy_above_hull_meV_per_atom": 13, "magnetic_order": "ferromagnetic"}, "notes_on_the_results": {"notes": ["The mean plasma frequency is 2.01 eV for the majority spin and 0.00 eV for the minority spin, which add in squares. In these sums the two spins have 0.12 and 0.00 states per eV and atom. With one relaxation time, the current's spin polarisation is 100%, in favour of the majority spin.", "The remaining notes are on the crystal's structure and ground state.", "The Pd ions lie on a symmetry axis and, by a rough count from the net moment, may have their d level partly filled. Uniform strains that split it led to no clearly lower state, but no run started from a Jahn–Teller distortion that alternates from ion to ion. So r²SCAN could have missed a gap that needs such a distortion, or an order of the orbitals or charges."]}, "run_times": {"this_property": ["r²SCAN single point with band energies (10 atoms, 8×8×8 k-mesh, bands at 29 k-points, spin-polarised): 31 s on 4 vCPUs (Intel Xeon).", "r²SCAN single point with band energies, 4 runs (10 atoms, 8×8×8 k-mesh, spin-polarised): from 13 s (bands at 120 k-points) to 45 s (bands at 320 k-points) on 16 vCPUs (Intel Xeon), summing to 94 s.", "BoltzTraP2, band interpolation and Boltzmann transport, 3 runs (10 atoms, 2 bands): from 3 s (29 irreducible k-points) to 4 s (120 irreducible k-points) on 4 vCPUs (AMD EPYC), summing to 10 s.", "Together these used 28 vCPU-minutes."]}}